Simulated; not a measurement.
{"subject": "A step of wet etching: the Sc–N bond of ScCl₂(H₂O)–NHSc(OH)₂(H₂O), attacked in water by HF with H₃O⁺, with 3 further water molecules", "context": "The cluster is a free molecule that stands for one site of ScN, with no lattice to hold it. A metal starts with at most four neighbours here, fewer than it has in many solids, and so may react far more easily than its film. Its levels include its uptake of water, which is taken to be fast, so they aren't like for like with a nonmetal's. It can take up only the case's own few waters, which it shares with any second metal, so it may still have too few. The etchant is met in acidified HF. Clusters and etchants are crossed systematically, so this needn't be a workable etch, and one step's rate isn't a film's etch rate.", "cluster_smiles": "[OH][Sc]([OH])(<-[OH2])[NH:2][Sc:1](<-[OH2])([Cl])[Cl]", "etchant_smiles": "[FH:3].[OH3+]", "numbered_atoms": "1 is the centre, 2 leaves it, and 3 or an atom like it attacks. Protons on N, O, S and halogens are free to move, so the names are of the starting forms.", "total_charge": 1, "method": {"search": "A learned potential (OrbMol-v2), with a correction for the solvent that we fitted to DFT, searched at random for the complexes, intermediates and saddles, with protons passing directly or by way of the other molecules. It kept only paths on which the named etchant breaks the named bond, though a water may bind the centre too, and which leave the cluster's other bonds whole. So an attack by another of the molecules, on another bond or on a capping group may be faster. It also left out structures with a further bridge to a metal, which can be much lower. Most of that search ran on a quicker network that we taught to copy the potential, which then refined the lowest. A second search tried more of the waters on each metal, and other ways of sharing them and their protons, at the minima and saddles of the likelier paths, and a third did so again at those that then seemed to decide the barrier. DFT converged those that seemed clearly lower, and ωB97M-V chose among them. B3LYP-D4 binds each of a metal's ligands about 10 kJ/mol more weakly than ωB97M-V. That, and its liking for H₃O⁺, were then allowed for in choosing those forms, the paths and the side wells. All structures are closed shells, so no path by way of radicals, or of the solid's own electrons and holes, was searched.", "structures_and_vibrations": "B3LYP-D4 in PySCF, in a C-PCM continuum of water with SMD's radii (but at least 2 Å for metals), then converged the lowest candidates, followed each saddle downhill to both its ends by relaxations in short steps, and gave the vibrations, by differences of its forces. Its basis is def2-SVP on H to F, and def2-TZVP on heavier atoms without the main groups' f functions, with diffuse functions on N, chalcogens and halogens. Every structure, vibration and energy here is from DFT or beyond. ", "energies": "Final energies are single points by PySCF, in the def2-TZVPD basis with density fitting, in SMD's continuum of water at 25 °C, with SMD18's radii for Br and I and at least 2 Å for each metal. Elements past Kr have def2's scalar-relativistic core potentials, and there is no other relativity, no spin–orbit coupling and no counterpoise correction. The second continuum is C-PCM, with 1.2 times the van der Waals radii (1.32 Å for H, and at least 2.4 Å for metals) and no surface tensions. The values in a vacuum are on the same structures. There most ions with two or more negative charges don't bind their last electrons, which only the basis holds in. CCSD(T) is a composite estimate of its basis limit in a vacuum, with ωB97M-V's solvation energy added: Hartree–Fock in quadruple zeta, MP2's correlation extrapolated from triple and quadruple zeta (both by PySCF), and Psi4's DLPNO-CCSD(T) less its local MP2 in triple zeta, with its normal cut-offs, but for a tight one on pairs and looser ones on triples. The bases are jun-cc-pV(n+d)Z for H, B to F and Al to Cl, cc-pwCVnZ for the d block, and aug-cc-pwCVnZ less its highest diffuse shell for the heavier p block, with core potentials from Cu on. The d block's outer cores and the heavier p block's d shells are correlated, and other cores are frozen. On 14 small reactions of ours, the local approximation was 0.014 eV (0.6% of their mean size) from canonical CCSD(T) on average, and at most 0.04 eV (3%), and bound every complex a little too weakly.", "charges_and_bond_orders": "Charges, Wiberg's bond orders (both in intrinsic atomic orbitals) and frontier levels are ωB97M-V's in SMD. Atoms are numbered by their lines in that point's own structure, and angles are in degrees.", "free_energies": "A free energy adds to each method's energy the zero-point and thermal terms of a rigid rotor and harmonic oscillator, with Grimme's free-rotor entropy for soft modes, at 1 mol/L. Each state is the lowest arrangement that was found for it, with no symmetry number or entropy of conformers, so values are for one bond. Changes of conformer and of hydrogen bonds, the moves of protons away from an intermediate's centre or within the reactants' and products' complexes, and a metal's uptake of water are all taken to be fast.", "barriers_and_rates": "The barrier is the largest rise in free energy along the path, from the separate reactants, their complex, or any intermediate that is reached before that rise's top. B3LYP-D4, with estimated thermal terms, judges which minima off the path are so reached. But where such a minimum seemed deep enough to raise the barrier, and its way in lay within about 30 kJ/mol of that top, ωB97M-V at 25 °C settles it for all methods. Every method's barrier is along the path that is lowest by ωB97M-V, which needn't be its own lowest. Rates are Eyring's, with no tunnelling or recrossing. The continuum is that of pure water at 25 °C at every temperature, which is a rough stand-in for a hot or concentrated bath, and its own entropy is counted in the energy. Bringing molecules together costs a gas's entropy here, so a barrier from the separate reactants probably grows too fast with temperature, by roughly 15 kJ/mol in 100 K, and these rates give no reliable activation energy."}, "known_errors": "These calculations missed their check against measurements, in every method. On 31 measured rates of molecules in water, ωB97M-V's barriers are 13 kJ/mol (17%) off on average, which is over a hundredfold in rate. It orders 49 of 53 clearly different pairs of molecules' rates rightly, but its differences are about as far off as the measured ones are large. Against 19 etch rates of Si, Ge and their compounds, each taken as one site's barrier, it's 27 kJ/mol (30%) off, and orders only 16 of 21 clear pairs rightly, so it doesn't predict selectivities. Its 22 activation energies are 30 kJ/mol (51%) too low on average. No molecule tested an oxidation, fluoride's attack on Si, or any bond of Si or Ge but Si–O, and nothing tested HfO₂, ZrO₂, a low-k film or any III–V compound but AlN. For metals, ωB97M-V's barriers are 15 kJ/mol (29%) too low on average for eight exchanges on dissolved Al and Ga. Against nine etch rates of metals' oxides they are 44 (54%) too low, and order only 8 of 14 clear pairs rightly. In our own tests, three new searches in place of the one, with an earlier and less thorough way of following them up, moved 102 barriers by 4 kJ/mol (6%) on average, 13 of them by over 10, and by at most 26. Converging and vibrating the structures again in a triple-zeta basis on every atom moved 21 smaller cases' barriers by 1.2 kJ/mol (1.4%) on average, and by at most 4. The forces leave out the grid's response. Adding it, on a finer grid, moved 34 structures' free energies by 0.3 kJ/mol on average (0.4% of a typical barrier), and by at most 3.", "separate_reactants": {"about": "The zero of every level is the cluster alone at 1 mol/L, and the etchant together with its waters at 1 mol/L, each in the continuum. That leaves out the coming together of HF and H₃O⁺ from a dilute bath, whose free energy is +21 kJ/mol by ωB97M-V at 1 mol/L, from three waters round each. The cluster's form has NH₂(Sc)(Sc) and OH(Sc) in place of the named form's NH(Sc)(Sc) and OH₂(Sc), since none was found that is clearly lower by ωB97M-V. Its metal has taken up no more water there, so the other levels include any that it then binds.", "cluster": {"centre": "Sc6", "centre's_charge": 1.23, "centre's_neighbours": [{"atoms": "Sc6–N5", "group": "NH₂(Sc), which leaves", "length_ang": 2.129, "bond_order": 0.54, "charge": -1.03, "hydrogen_bonds_accepted": 0}, {"atoms": "Sc6–O7", "group": "OH", "length_ang": 1.949, "bond_order": 0.73, "charge": -0.84, "hydrogen_bonds_accepted": 1, "angle_from_the_leaving_atom": 103}, {"atoms": "Sc6–Cl8", "group": "Cl", "length_ang": 2.387, "bond_order": 0.82, "charge": -0.51, "hydrogen_bonds_accepted": 0, "angle_from_the_leaving_atom": 111}, {"atoms": "Sc6–Cl9", "group": "Cl", "length_ang": 2.381, "bond_order": 0.82, "charge": -0.51, "hydrogen_bonds_accepted": 0, "angle_from_the_leaving_atom": 106}], "highest_filled_eV": -10.532, "lowest_empty_eV": 0.423}, "etchant_with_its_waters": {"molecules": "HF + H₃O⁺ + 3 H₂O", "highest_filled_eV": -12.274, "imaginary_modes_counted_as_real_per_cm": ["30i"]}}, "mechanism": "binding first: the metal takes a new group, beside its waters or in place of one, and the bond breaks afterwards", "lowest_path_found": [{"point": "the reactants' complex", "molecules": "Sc₂H₁₇NO₈Cl₂²⁺ + F⁻", "free_energy_at_25_C_kJ_per_mol": {"ωB97M-V": -176.2, "PBE0-D3(BJ)": -144.3, "r²SCAN-D4": -154.3, "LC-ωPBE-D3(BJ)": -167.6, "ωB97M-V in C-PCM": -199.0}, "energy_without_thermal_terms_by_ωB97M-V_kJ_per_mol": -260.2, "centre": "Sc6", "centre's_charge": 1.19, "centre's_neighbours": [{"atoms": "Sc6–N5", "group": "NH₂(Sc), which leaves", "length_ang": 2.172, "bond_order": 0.5, "charge": -0.98, "hydrogen_bonds_accepted": 0}, {"atoms": "Sc6–O7", "group": "OH₂", "length_ang": 2.246, "bond_order": 0.31, "charge": -0.7, "hydrogen_bonds_accepted": 0, "angle_from_the_leaving_atom": 177}, {"atoms": "Sc6–Cl8", "group": "Cl", "length_ang": 2.44, "bond_order": 0.75, "charge": -0.54, "hydrogen_bonds_accepted": 0, "angle_from_the_leaving_atom": 98}, {"atoms": "Sc6–Cl9", "group": "Cl", "length_ang": 2.497, "bond_order": 0.63, "charge": -0.53, "hydrogen_bonds_accepted": 1, "angle_from_the_leaving_atom": 89}, {"atoms": "Sc6–O12", "group": "OH₂", "length_ang": 2.157, "bond_order": 0.37, "charge": -0.74, "hydrogen_bonds_accepted": 0, "angle_from_the_leaving_atom": 88}, {"atoms": "Sc6–O14", "group": "OH₂", "length_ang": 2.163, "bond_order": 0.35, "charge": -0.73, "hydrogen_bonds_accepted": 0, "angle_from_the_leaving_atom": 97}]}, {"point": "saddle 1", "what": "Between the two ends of its descents, Sc6–F10 forms.", "unstable_mode_per_cm": "127i", "that_mode_mostly_changes": ["Sc6–F10"], "free_energy_at_25_C_kJ_per_mol": {"ωB97M-V": -148.4, "PBE0-D3(BJ)": -107.5, "r²SCAN-D4": -123.4, "LC-ωPBE-D3(BJ)": -133.7, "ωB97M-V in C-PCM": -176.2}, "energy_without_thermal_terms_by_ωB97M-V_kJ_per_mol": -234.3, "centre": "Sc6", "centre's_charge": 1.19, "centre's_neighbours": [{"atoms": "Sc6–N5", "group": "NH₂(Sc), which leaves", "length_ang": 2.194, "bond_order": 0.45, "charge": -0.99, "hydrogen_bonds_accepted": 0}, {"atoms": "Sc6–Cl8", "group": "Cl", "length_ang": 2.486, "bond_order": 0.68, "charge": -0.57, "hydrogen_bonds_accepted": 0, "angle_from_the_leaving_atom": 167}, {"atoms": "Sc6–Cl9", "group": "Cl", "length_ang": 2.461, "bond_order": 0.72, "charge": -0.54, "hydrogen_bonds_accepted": 0, "angle_from_the_leaving_atom": 91}, {"atoms": "Sc6–F10", "group": "F", "length_ang": 2.733, "bond_order": 0.11, "charge": -0.67, "hydrogen_bonds_accepted": 3, "angle_from_the_leaving_atom": 78}, {"atoms": "Sc6–O12", "group": "OH₂", "length_ang": 2.242, "bond_order": 0.32, "charge": -0.69, "hydrogen_bonds_accepted": 0, "angle_from_the_leaving_atom": 91}, {"atoms": "Sc6–O13", "group": "OH₂", "length_ang": 2.266, "bond_order": 0.28, "charge": -0.74, "hydrogen_bonds_accepted": 0, "angle_from_the_leaving_atom": 83}, {"atoms": "Sc6–O14", "group": "OH₂", "length_ang": 2.183, "bond_order": 0.36, "charge": -0.74, "hydrogen_bonds_accepted": 0, "angle_from_the_leaving_atom": 94}]}, {"point": "intermediate 1", "what": "an intermediate with the bond whole, and a new group other than water on the metal", "molecules": "Sc₂H₁₅NO₇Cl₂F⁺ + H₂O", "free_energy_at_25_C_kJ_per_mol": {"ωB97M-V": -210.5, "PBE0-D3(BJ)": -171.7, "r²SCAN-D4": -182.9, "LC-ωPBE-D3(BJ)": -195.4, "ωB97M-V in C-PCM": -240.7}, "energy_without_thermal_terms_by_ωB97M-V_kJ_per_mol": -295.6, "centre": "Sc6", "centre's_charge": 1.2, "centre's_neighbours": [{"atoms": "Sc6–N5", "group": "NH₂(Sc), which leaves", "length_ang": 2.194, "bond_order": 0.47, "charge": -0.99, "hydrogen_bonds_accepted": 0}, {"atoms": "Sc6–Cl8", "group": "Cl", "length_ang": 2.501, "bond_order": 0.63, "charge": -0.55, "hydrogen_bonds_accepted": 1, "angle_from_the_leaving_atom": 89}, {"atoms": "Sc6–Cl9", "group": "Cl", "length_ang": 2.485, "bond_order": 0.67, "charge": -0.58, "hydrogen_bonds_accepted": 0, "angle_from_the_leaving_atom": 94}, {"atoms": "Sc6–F10", "group": "F", "length_ang": 1.977, "bond_order": 0.52, "charge": -0.6, "hydrogen_bonds_accepted": 1, "angle_from_the_leaving_atom": 102}, {"atoms": "Sc6–O12", "group": "OH₂", "length_ang": 2.248, "bond_order": 0.31, "charge": -0.7, "hydrogen_bonds_accepted": 0, "angle_from_the_leaving_atom": 176}, {"atoms": "Sc6–O14", "group": "OH₂", "length_ang": 2.206, "bond_order": 0.32, "charge": -0.73, "hydrogen_bonds_accepted": 0, "angle_from_the_leaving_atom": 84}]}, {"point": "held point 1", "what": "No lower saddle was found for this part, in which Sc6–N5 breaks. In its place this is the structure relaxed with N5–Sc6 held apart, from which DFT falls to the bonded side when it's let go.", "force_left_on_that_bond_eV_per_ang": 0.07, "free_energy_at_25_C_kJ_per_mol": {"ωB97M-V": -141.0, "PBE0-D3(BJ)": -106.5, "r²SCAN-D4": -120.9, "LC-ωPBE-D3(BJ)": -123.3, "ωB97M-V in C-PCM": -162.7}, "energy_without_thermal_terms_by_ωB97M-V_kJ_per_mol": -218.4, "centre": "Sc6", "centre's_charge": 1.21, "centre's_neighbours": [{"atoms": "Sc6–N5", "group": "NH₂(Sc), which leaves", "length_ang": 3.788, "bond_order": 0.03, "charge": -0.98, "hydrogen_bonds_accepted": 0}, {"atoms": "Sc6–Cl8", "group": "Cl", "length_ang": 2.494, "bond_order": 0.62, "charge": -0.56, "hydrogen_bonds_accepted": 1, "angle_from_the_leaving_atom": 78}, {"atoms": "Sc6–Cl9", "group": "Cl", "length_ang": 2.399, "bond_order": 0.81, "charge": -0.51, "hydrogen_bonds_accepted": 0, "angle_from_the_leaving_atom": 168}, {"atoms": "Sc6–F10", "group": "F", "length_ang": 1.953, "bond_order": 0.58, "charge": -0.58, "hydrogen_bonds_accepted": 1, "angle_from_the_leaving_atom": 90}, {"atoms": "Sc6–O12", "group": "OH₂", "length_ang": 2.232, "bond_order": 0.3, "charge": -0.71, "hydrogen_bonds_accepted": 0, "angle_from_the_leaving_atom": 74}, {"atoms": "Sc6–O14", "group": "OH", "length_ang": 1.992, "bond_order": 0.64, "charge": -0.86, "hydrogen_bonds_accepted": 1, "angle_from_the_leaving_atom": 64}], "other_imaginary_modes_counted_as_real_per_cm": ["100i"]}, {"point": "the products' complex", "molecules": "ScH₆O₃Cl₂F + ScH₁₁NO₅⁺", "free_energy_at_25_C_kJ_per_mol": {"ωB97M-V": -278.3, "PBE0-D3(BJ)": -239.4, "r²SCAN-D4": -257.2, "LC-ωPBE-D3(BJ)": -265.2, "ωB97M-V in C-PCM": -318.2}, "energy_without_thermal_terms_by_ωB97M-V_kJ_per_mol": -355.3, "centre": "Sc6", "centre's_charge": 1.19, "centre's_neighbours": [{"atoms": "Sc6–N5", "group": "NH₃(Sc), which leaves", "length_ang": 6.522, "bond_order": 0, "charge": -0.81, "hydrogen_bonds_accepted": 0}, {"atoms": "Sc6–O1", "group": "OH₂", "length_ang": 2.219, "bond_order": 0.33, "charge": -0.7, "hydrogen_bonds_accepted": 0}, {"atoms": "Sc6–Cl8", "group": "Cl", "length_ang": 2.481, "bond_order": 0.66, "charge": -0.59, "hydrogen_bonds_accepted": 0}, {"atoms": "Sc6–Cl9", "group": "Cl", "length_ang": 2.461, "bond_order": 0.71, "charge": -0.57, "hydrogen_bonds_accepted": 0}, {"atoms": "Sc6–F10", "group": "F", "length_ang": 1.972, "bond_order": 0.53, "charge": -0.59, "hydrogen_bonds_accepted": 1}, {"atoms": "Sc6–O12", "group": "OH₂", "length_ang": 2.161, "bond_order": 0.36, "charge": -0.73, "hydrogen_bonds_accepted": 0}, {"atoms": "Sc6–O14", "group": "OH₂", "length_ang": 2.136, "bond_order": 0.41, "charge": -0.72, "hydrogen_bonds_accepted": 0}]}], "barrier": {"at_25_C_kJ_per_mol": {"ωB97M-V": 69.5, "PBE0-D3(BJ)": 65.2, "r²SCAN-D4": 62.0, "LC-ωPBE-D3(BJ)": 72.1, "ωB97M-V in C-PCM": 78.0}, "range_over_the_methods_kJ_per_mol": 16.0, "that_range_as_percent_of_ωB97M-V's_barrier": 23, "by_ωB97M-V_it_runs": "from intermediate 1 to held point 1", "its_parts_by_ωB97M-V_kJ_per_mol": {"energy_in_a_vacuum": 92.4, "the_continuum": -15.2, "zero_point_energy": -6.5, "thermal_enthalpy": 0.5, "minus_T_times_entropy": -1.7}, "the_same_rise_by_the_structures'_B3LYP-D4_kJ_per_mol": 64.3}, "rates": [{"celsius": 25, "barrier_by_ωB97M-V_kJ_per_mol": 69.5, "log10_of_the_rate_per_second_with_1_mol_per_L_of_etchant_with_its_parts_together": {"ωB97M-V": 0.6, "PBE0-D3(BJ)": 1.4, "r²SCAN-D4": 1.9, "LC-ωPBE-D3(BJ)": 0.2, "ωB97M-V in C-PCM": -0.9}}, {"celsius": 80, "barrier_by_ωB97M-V_kJ_per_mol": 69.3, "log10_of_the_rate_per_second_with_1_mol_per_L_of_etchant_with_its_parts_together": {"ωB97M-V": 2.6, "PBE0-D3(BJ)": 3.2, "r²SCAN-D4": 3.7, "LC-ωPBE-D3(BJ)": 2.2, "ωB97M-V in C-PCM": 1.4}}], "net_reaction": {"about": "That bond's reaction with the neutral reagent, between separate molecules in the continuum with no explicit water, each at 1 mol/L but for water, which is pure. The form of [OH][Sc]([OH])(<-[OH2])[NH][Sc](<-[OH2])([Cl])[Cl] that is used has NH₂(Sc)(Sc) and OH(Sc) in place of the named form's NH(Sc)(Sc) and OH₂(Sc), since none was found that is clearly lower by ωB97M-V. The form of [NH2][Sc]([OH])([OH])<-[OH2] that is used has NH₃(Sc) and OH(Sc) in place of the named form's NH₂(Sc) and OH₂(Sc), since none was found that is clearly lower by ωB97M-V. Against eight measured equilibria, ωB97M-V's net reactions are 28 kJ/mol (109%) too favourable for the four in which HF replaces a borate's OH, and 6 (47%) off on average for the rest. Against the NBS tables (Wagman et al., J. Phys. Chem. Ref. Data 11, Suppl. 2, 1982), ωB97M-V in SMD hydrates a lone HF 14 kJ/mol (43%) too weakly, and a water 4 kJ/mol (16%) too strongly, which by itself makes the side with HF too high.", "smiles": "F + [OH][Sc]([OH])(<-[OH2])[NH][Sc](<-[OH2])([Cl])[Cl] >> [NH2][Sc]([OH])([OH])<-[OH2] + [OH2]->[Sc]([F])([Cl])[Cl]", "free_energy_at_25_C_kJ_per_mol": {"ωB97M-V": -101.9, "PBE0-D3(BJ)": -94.6, "r²SCAN-D4": -103.1, "LC-ωPBE-D3(BJ)": -101.5, "CCSD(T)": -98.5, "ωB97M-V in C-PCM": -93.3}, "energy_without_thermal_terms_by_ωB97M-V_kJ_per_mol": -87.7}, "starts_in_the_search": 11236, "doubts": ["Some of these results are doubtful; see the notes after them."], "series": ["MCl₂(H₂O)–NHM(OH)₂(H₂O), in which what changes is the element M", "ScCl₂(H₂O)–NHSc(OH)₂(H₂O) with each etchant"], "structures_ang": {"the separate cluster": ["O -0.447 -0.907 1.750", "Sc -0.114 -1.433 -0.293", "O -1.420 -2.683 -0.954", "O 1.736 -1.859 -0.583", "N -0.425 0.530 -1.182", "Sc 0.366 2.168 -0.075", "O 0.136 1.602 1.776", "Cl -0.816 4.180 -0.576", "Cl 2.656 2.326 -0.706", "H -1.290 -1.116 2.184", "H -1.351 -3.547 -1.381", "H -0.036 0.534 -2.133", "H 2.232 -2.561 -1.023", "H -1.438 0.659 -1.299", "H 0.461 2.026 2.584", "H -0.251 0.081 1.909"], "the reactants' complex": ["O 0.798 0.162 -2.452", "Sc -0.710 0.904 -1.134", "O -2.263 1.420 0.342", "O -1.362 2.713 -2.231", "N -0.754 -0.983 -0.050", "Sc 0.306 -1.279 1.823", "O 1.469 -1.484 3.733", "Cl -0.392 -3.582 2.230", "Cl -1.562 -0.105 2.992", "F 2.744 -0.768 -1.295", "O 0.682 1.963 -0.200", "O 1.982 -2.020 0.685", "O -2.190 0.049 -2.567", "O 1.453 0.554 1.783", "H 0.538 -0.451 -3.156", "H -2.144 1.036 1.243", "H -2.216 2.796 -2.684", "H -1.156 3.590 -1.868", "H -0.392 -1.691 -0.697", "H 1.731 -0.693 4.233", "H 1.250 -2.163 4.391", "H 1.644 -0.235 -1.991", "H -1.734 -1.240 0.108", "H 1.417 2.395 -0.658", "H 1.210 1.173 0.999", "H 2.001 -2.961 0.455", "H 2.314 -1.499 -0.145", "H -2.200 -0.907 -2.737", "H -2.398 0.476 -3.414", "H -2.486 2.357 0.468", "H 2.419 0.474 1.792"], "saddle 1": ["O -0.904 1.066 -2.799", "Sc -0.539 1.372 -0.623", "O 1.607 1.444 -0.763", "O -2.720 1.056 -0.491", "N -0.185 -0.757 -0.450", "Sc 0.456 -1.690 1.430", "O -0.593 3.453 -1.385", "Cl 1.676 -2.793 3.295", "Cl -1.822 -1.537 2.350", "F 2.668 -0.250 0.724", "O -0.643 2.007 1.241", "O -0.367 -3.664 0.755", "O 2.076 -2.592 0.127", "O 0.795 0.212 2.447", "H -1.160 0.193 -3.137", "H 2.112 0.778 -0.175", "H -3.075 0.742 0.356", "H -3.180 0.553 -1.183", "H 0.482 -1.038 -1.176", "H -0.333 3.706 -2.285", "H -0.319 4.181 -0.804", "H -1.380 1.716 -3.342", "H -1.060 -1.231 -0.695", "H -1.419 2.362 1.696", "H 0.200 0.950 2.094", "H -1.329 -3.796 0.745", "H -0.021 -4.067 -0.058", "H 2.645 -1.778 0.181", "H 2.583 -3.313 0.532", "H 2.062 2.298 -0.697", "H 1.687 0.414 2.091"], "intermediate 1": ["O -0.519 0.095 -2.740", "Sc -0.625 1.113 -0.751", "O 1.535 0.893 -0.857", "O -2.800 1.186 -1.118", "N -0.891 -0.769 0.283", "Sc 0.536 -1.355 1.844", "O -0.593 2.968 -1.972", "Cl 1.376 -3.179 0.352", "Cl -1.123 -2.680 3.135", "F 2.072 -0.179 1.437", "O -0.574 2.132 0.936", "O 1.871 -1.934 3.558", "O 1.684 -1.411 -2.325", "O -0.219 0.440 2.880", "H -1.326 -0.317 -3.086", "H 1.819 0.173 -1.469", "H -3.149 1.723 -1.849", "H -3.344 0.383 -1.084", "H -0.971 -1.531 -0.396", "H -0.907 3.818 -1.626", "H -0.796 2.963 -2.921", "H 0.197 -0.586 -2.781", "H -1.801 -0.733 0.754", "H -0.377 3.065 1.094", "H -0.374 1.187 2.210", "H 1.695 -2.712 4.111", "H 2.836 -1.861 3.484", "H 2.326 -1.791 -2.944", "H 1.618 -2.041 -1.575", "H 1.868 0.598 0.032", "H -1.043 0.343 3.382"], "held point 1": ["O -0.557 -0.019 -2.805", "Sc -0.725 1.020 -0.874", "O 1.446 0.780 -0.884", "O -2.666 1.818 -1.500", "N -1.477 -0.634 -0.027", "Sc 1.384 -1.186 2.393", "O -0.153 3.070 -1.635", "Cl 1.849 -2.919 0.661", "Cl 2.827 -1.635 4.256", "F 2.436 0.167 1.456", "O -0.567 1.845 1.092", "O -0.203 -2.642 2.980", "O 1.615 -1.567 -2.284", "O 0.050 0.191 2.933", "H -1.357 -0.405 -3.197", "H 1.747 0.024 -1.440", "H -3.455 1.254 -1.506", "H -2.785 2.478 -2.203", "H -1.689 -1.507 -0.512", "H -0.727 3.722 -2.065", "H 0.758 3.290 -1.886", "H 0.135 -0.725 -2.800", "H -1.696 -0.763 0.962", "H -0.108 2.686 1.237", "H -0.320 1.214 1.869", "H -0.080 -3.602 2.912", "H -0.732 -2.487 3.779", "H 2.290 -1.922 -2.883", "H 1.652 -2.120 -1.476", "H 1.849 0.620 0.008", "H -0.742 -0.045 3.436"], "the products' complex": ["O -4.692 0.513 -0.094", "Sc 1.492 -0.579 -0.354", "O 0.126 -0.178 -1.736", "O 0.045 -1.695 0.848", "N 3.251 0.403 -1.445", "Sc -2.796 1.097 0.898", "O 1.326 1.048 0.781", "Cl -3.579 3.424 0.544", "Cl -3.710 0.832 3.167", "F -2.374 -0.812 0.635", "O 3.020 -1.541 0.969", "O -1.774 1.356 -0.988", "O 1.982 -2.431 -1.524", "O -0.928 1.581 1.815", "H -5.019 -0.398 -0.011", "H -0.147 -0.788 -2.435", "H 0.238 -1.869 1.782", "H -0.903 -1.390 0.799", "H 2.972 1.277 -1.901", "H -0.835 1.521 2.777", "H 1.908 1.820 0.780", "H -5.474 1.088 -0.076", "H 4.019 0.641 -0.811", "H 3.128 -2.505 1.008", "H -0.002 1.381 1.398", "H -1.600 2.246 -1.329", "H 3.100 -1.225 1.884", "H 1.768 -2.462 -2.470", "H 2.823 -2.905 -1.422", "H -1.017 0.743 -1.313", "H 3.651 -0.191 -2.176"]}, "notes_on_the_results": {"doubts": ["For held point 1: a further imaginary mode of 100i cm⁻¹ remained, though it was pushed along that mode and relaxed again.", "The highest point of the climb is held point 1, and no saddle, so the barrier is only a rough one."]}, "run_times": ["search by a learned potential (OrbMol-v2) plus a model of solvation (31 atoms): 809 s on 32 vCPUs (AMD EPYC).", "convergence of saddles, with the descents to their ends, by B3LYP-D4 in C-PCM water, in PySCF, 4 runs (31 atoms): 520 to 1,857 s each on 16 vCPUs (AMD EPYC, Intel Xeon).", "relaxation of the lowest candidates by B3LYP-D4 in C-PCM water, in PySCF, 5 runs (31 atoms): 149 to 1,401 s each on 16 vCPUs (AMD EPYC, Intel Xeon).", "search by a learned potential (OrbMol-v2) plus a model of solvation, 11 runs (11 to 31 atoms): 44 to 1,362 s each on 16 vCPUs (AMD EPYC, Intel Xeon).", "vibrations by B3LYP-D4 in C-PCM water, in PySCF, 6 runs (31 atoms): 1,076 to 2,204 s each on 32 vCPUs (AMD EPYC, Intel Xeon).", "def2-TZVPD single points in PySCF, in four functionals in SMD water, and in ωB97M-V also in C-PCM and a vacuum, 8 runs (31 atoms): 1,173 to 1,567 s each on 8 vCPUs (AMD EPYC, Intel Xeon).", "relaxation of the lowest candidates by B3LYP-D4 in C-PCM water, in PySCF (16 atoms): 390 s on 8 vCPUs (AMD EPYC).", "vibrations by B3LYP-D4 in C-PCM water, in PySCF (16 atoms): 499 s on 16 vCPUs (AMD EPYC).", "relaxation of the lowest candidates by B3LYP-D4 in C-PCM water, in PySCF, 8 runs (2 to 15 atoms): 12 to 165 s each on 4 vCPUs (AMD EPYC, Intel Xeon).", "vibrations by B3LYP-D4 in C-PCM water, in PySCF, 4 runs (2 to 15 atoms): 7 to 311 s each on 4 vCPUs (AMD EPYC).", "search by a learned potential (OrbMol-v2) plus a model of solvation, 2 runs (2 to 7 atoms): 11 to 134 s each on 4 vCPUs (AMD EPYC, Intel Xeon).", "def2-TZVPD single points in PySCF, in four functionals in SMD water, and in ωB97M-V also in C-PCM and a vacuum, 5 runs (2 to 16 atoms): 11 to 586 s each on 4 vCPUs (AMD EPYC)."]}